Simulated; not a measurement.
{"step": "CF3C(O)2CHC(O)CF2O* → CF3C(O)2CHC(O)CFO* + F*", "face": "Cu(111)", "about": "Part of a network of reactions for the thermal atomic layer deposition of Cu on itself. The slab was cut from the crystal at rev-vdW-DF2's lattice (a = 3.608 Å), and is 6.2 Å thick, with its lowest 50% of atoms held. In rev-vdW-DF2's tests of this slab with Cl, CO and an adatom, a finer k-mesh than the energies' moved an energy of adsorption by up to 0.02 eV (1.4%), a wider cell (where the site was the same) by 0.03 eV (2.2%), and more held layers by 0.04 eV (3.0%), where the percentages are of those energies' mean size.", "method": "Plane-wave PAW DFT in our DFT code. rev-vdW-DF2 made the structures and vibrations, from starts that learned potentials proposed, and r²SCAN+rVV10, optB88-vdW and RPBE are single points on those structures. optB88-vdW is close kin to rev-vdW-DF2, so their agreement shows little, and RPBE has no dispersion, so it binds large fragments too weakly. A star marks what is adsorbed. Each fragment is alone in its cell on a clean face, where a film that grows is crowded and rough. Energies are electronic, with no zero-point energy unless they say so. The slab is Cu100, with its lowest 50 atoms held, in a cell of 1.41 nm² by 25 Å, with a dipole correction. Its k-mesh is 2×2 shifted for structures and 3×3 shifted for energies, which are extrapolated from a Gaussian smearing of 0.2 eV. Each energy had a search for lower electronic states. rev-vdW-DF2's also tested for a magnet, and the other methods have spin only where it found one. Wavenumbers are with the slab held still, so by the reduced mass the stretch of a bond to one of its atoms is too low, by up to about half where that atom is much the lighter. Reactants and products are each at their lowest found, and apart, from runs that aren't among those timed here. Atoms count as bonded within 1.22 times the sum of their covalent radii plus 0.1 Å, and hollows of different stacking aren't told apart.", "search": "The learned potential PET-MAD began 18 scans and 40 guesses with the bonds half made, and refined the lowest, which it also tried at 24 other places. Another learned potential climbed from 32 copies of the lowest tops. DFT tried 4 of the lowest paths, and a lower one may exist. Moves between sites and conformers are taken to be faster than the step. One calculator jumped between all these structures, which is the likely cause of any warning on its trajectory's energy.", "known_errors": ["Against 15 barriers of small molecules on Ru, Rh, Ir and NiAl, derived from measurements (three are those of functionals that match molecular beams, one of them RPBE), the mean absolute error was 0.41 eV (46% of the mean size) in rev-vdW-DF2, 0.50 (55%) in r²SCAN+rVV10, 0.35 (39%) in optB88-vdW and 0.16 (18%) in RPBE. On average rev-vdW-DF2 put the 7 from the gas 0.56 eV (77%) too low, the 5 splittings on the surface 0.29 eV (31%) too low and the 3 recombinations 0.28 eV (22%) too high. In rev-vdW-DF2, 29 differences between them of over 0.2 eV (0.87 on average) were 58% off, and 86% had the right sign. So rev-vdW-DF2 missed our pass mark (0.2 eV and 25%, with differences under 50% off and 85% right in sign). RPBE met it. Trends between faces are barely tested. No measured case had a halogen, a precursor or a large ligand, or was on Mo or a silicide.", "A random 162 steps were searched again on PET-MAD alone, about three times as hard and from another seed. In rev-vdW-DF2 its top was over 0.1 eV lower (about 14% of a typical barrier) in 24, and that much higher in 11. Only 10 of the lower ones were converged saddles that lead to the products, and those were at most 0.5 eV lower.", "As a test of the program alone, VASP made r²SCAN+rVV10 single points on the same structures for 1099 steps of smaller fragments without spin. Its barriers differed from our DFT code's by a mean 0.004 eV (0.6% of their mean size), and by at most 0.03."], "outcome": "The top is a saddle that was converged on DFT's forces, with a negative curvature along its mode. DFT relaxations from its two sides gave the structures before and after it. Those could stop at 0.05 eV/Å, so either may be a shelf and no true minimum. The saddle's mode hardly changes the reacting C–F distance, so it's mainly another motion, such as a turn, a slide or an approach to the slab.", "top_above_the_reactants_eV": {"rev-vdW-DF2": 0.23, "r²SCAN+rVV10": 0.29, "optB88-vdW": 0.22, "RPBE": 0.18, "range": "0.11 eV, 48% of their mean size (0.07 eV without RPBE)"}, "reaction_energy_eV": {"rev-vdW-DF2": -0.57, "r²SCAN+rVV10": -0.62, "optB88-vdW": -0.67, "RPBE": -0.72, "range": "0.15 eV, 23% of their mean size (0.10 eV without RPBE)", "signs": "agree"}, "rates": {"about": "By transition-state theory, at kT/h over the highest in free energy of the top and the two sides, with no tunnelling, diffusion or count of equivalent paths. Where two fragments meet, a constant is per site, and is to be multiplied by both coverages. The adsorbate's atoms vibrate harmonically on a rigid slab, with imaginary modes and those under 50 cm⁻¹ raised to that, which understates the entropy of what is loosely bound.", "°C": [200, 300, 400], "forward": {"rev-vdW-DF2_zero_point_change_to_the_top_eV": -0.02, "rev-vdW-DF2_prefactor_over_the_top_at_300_°C_per_s": "3.4e+12", "log10_rate_constant_per_s": {"rev-vdW-DF2": [10.2, 10.6, 10.9], "r²SCAN+rVV10": [9.6, 10.1, 10.5], "optB88-vdW": [10.4, 10.8, 11.1], "RPBE": [10.8, 11.1, 11.3], "range": [1.2, 1.0, 0.8], "range_without_RPBE": [0.8, 0.7, 0.6]}}, "backward": {"rev-vdW-DF2_zero_point_change_to_the_top_eV": 0.01, "rev-vdW-DF2_prefactor_over_the_top_at_300_°C_per_s": "2.7e+11", "log10_rate_constant_per_s": {"rev-vdW-DF2": [2.8, 4.3, 5.3], "r²SCAN+rVV10": [1.6, 3.3, 4.5], "optB88-vdW": [1.9, 3.5, 4.7], "RPBE": [1.7, 3.4, 4.5], "range": [1.2, 1.0, 0.8], "range_without_RPBE": [1.2, 1.0, 0.8]}}}, "in_rev-vdW-DF2": {"apart": {"CF3C(O)2CHC(O)CF2O*": "O to 1 Cu; C to 1 Cu; O to 2 Cu (×3)", "F*": "F to 3 Cu", "CF3C(O)2CHC(O)CFO*": "O to 3 Cu; O to 2 Cu (×2)"}, "along_the_path": {"before": {"eV_against_the_top_on_the_structures_mesh": -0.22, "parting_C12–F14_Å": 1.38, "bonded": "O to 1 Cu; C to 1 Cu (×2); O to 2 Cu (×3)"}, "top": {"eV_against_the_top_on_the_structures_mesh": 0.0, "parting_C12–F14_Å": 1.45, "bonded": "O to 1 Cu (×2); C to 1 Cu (×2); O to 2 Cu (×2)"}, "after": {"eV_against_the_top_on_the_structures_mesh": -0.55, "parting_C12–F14_Å": 2.7, "bonded": "O to 1 Cu (×2); O to 2 Cu (×2); F to 3 Cu"}}, "at_the_top": {"bonds_to_the_slab_Å": {"O1–Cu(s)": [1.95], "C2–Cu(s)": [2.37], "C3–Cu(s)": [2.28], "O6–Cu(s)": [1.97, 2.0], "O7–Cu(s)": [1.93, 2.16], "O13–Cu(s)": [1.92]}, "own_bonds_Å": {"O1–C2": 1.29, "C2–C3": 1.41, "C3–C5": 1.54, "C5–O6": 1.42, "C5–O7": 1.4, "C5–C8": 1.56, "C8–F9": 1.35, "C8–F10": 1.35, "C8–F11": 1.35, "C2–C12": 1.57, "C12–O13": 1.31, "C12–F14": 1.45, "C12–F15": 1.38}, "bader_charge_e": -2.29, "bader_charges_e": {"O1": -1.09, "C2": 0.72, "C3": -0.15, "C5": 1.02, "O6": -1.03, "O7": -1.04, "C8": 1.77, "F9": -0.62, "F10": -0.63, "F11": -0.63, "C12": 1.66, "O13": -1.12, "F14": -0.62, "F15": -0.61}, "work_function_eV": {"clean": 5.04, "with_it": 6.09}, "d_band_centre_of_the_bonded_atoms_when_clean_eV": -2.45, "largest_move_of_a_slab_atom_Å": 0.27, "wavenumbers_cm-1": "60i 38 50 53 60 85 118 166 187 205 226 240 288 310 328 349 360 410 422 476 481 491 518 528 572 618 672 687 721 771 798 852 877 926 961 1017 1060 1113 1116 1140 1198 1218 1360 1414 3081", "structure_Å": "O1 0.00 0.00 1.97; C2 -1.26 0.00 2.22; C3 -2.13 -1.11 2.15; H4 -3.12 -0.95 2.59; C5 -1.74 -2.60 2.13; O6 -2.81 -3.30 1.52; O7 -0.51 -2.87 1.51; C8 -1.64 -3.15 3.59; F9 -0.67 -2.52 4.28; F10 -1.36 -4.47 3.58; F11 -2.81 -2.97 4.26; C12 -1.85 1.40 2.62; O13 -1.47 2.42 1.88; F14 -3.29 1.31 2.62; F15 -1.54 1.61 3.94; Cu(s) 0.40 0.05 0.06; Cu(s) -2.33 -0.11 0.11; Cu(s) -2.33 -4.51 0.04; Cu(s) -3.65 -2.25 0.03; Cu(s) 0.23 -4.40 0.18; Cu(s) -0.87 -2.14 -0.23; Cu(s) -0.99 2.25 0.03"}}, "notes": ["Whatever has over nine atoms other than H is in a wider cell than the rest. Each energy is taken against its own cell's clean slab."], "run_times": ["a search for a fragment's poses with the learned potential PET-MAD (115 atoms): 1,010 s on 16 vCPUs (AMD EPYC).", "a search for a step's saddles with the learned potential PET-MAD (115 atoms): 1,189 s on 16 vCPUs (AMD EPYC).", "rev-vdW-DF2 search for a saddle and its ends in our DFT code, with the learned potential PET-MAD choosing the steps, 2 runs (115 atoms): 1,355 to 3,438 s each on 16 vCPUs (Intel Xeon).", "rev-vdW-DF2 relaxation of a slab in our DFT code (100 atoms): 52 s on 16 vCPUs (AMD EPYC).", "rev-vdW-DF2 single point on a slab in our DFT code, with a search for lower electronic states, 3 runs (100 to 115 atoms): 39 to 1,989 s each on 16 vCPUs (AMD EPYC, Intel Xeon).", "r²SCAN+rVV10 single point on a slab in our DFT code, with a search for lower electronic states, 2 runs (100 to 115 atoms): 264 to 859 s each on 16 vCPUs (AMD EPYC, Intel Xeon).", "optB88-vdW single point on a slab in our DFT code, with a search for lower electronic states, 2 runs (100 to 115 atoms): 194 to 358 s each on 16 vCPUs (Intel Xeon).", "RPBE single point on a slab in our DFT code, with a search for lower electronic states, 2 runs (100 to 115 atoms): 118 to 149 s each on 16 vCPUs (Intel Xeon).", "searches for saddles and their ends with a learned potential, and not DFT (115 atoms): 25 s on one shared H100.", "rev-vdW-DF2 force constants of an adsorbate by finite differences in our DFT code, 3 runs (115 atoms): 1,093 to 2,256 s each on 16 vCPUs (AMD EPYC, Intel Xeon)."]}